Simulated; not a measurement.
{"formula": "Sr4TeS3", "space_group": "R-3m", "property": "lattice thermal conductivity", "of": {"temperature_K": 300}, "method": {"name": "the phonons' Boltzmann equation with three-phonon, four-phonon and isotope scattering, and wave-like tunnelling between branches, on forces from r²SCAN+rVV10", "program": "The DFT code, phono3py 4.13 and FourPhonon 1.3, with our own scripts for the force constants", "known_error": "In our test of r²SCAN near 300 K on 44 crystals that are bonded in three dimensions, it lay typically 13% above single crystals' measured values and 50% above polycrystals', and one in ten was off by a factor of 2."}, "notes": ["Te and S are ordered here on sites with like surroundings, over which a real sample may mix them at random. The conductivity is the ordered model's. Scattering by disorder is left out, so the disordered alloy's may be several times lower, above all where it mixes unlike masses.", "The conductivity is a mean over directions, for the perfect lattice as it is at 0 K, whether or not that survives to this temperature.", "The force constants were fitted to the forces in 108 randomly displaced supercells, with Born charges found by perturbation theory with r²SCAN.", "The strongest bonds set the cubic forces' share, which says little of a loosely held atom.", "The carriers' medians are weighted by the heat that each mode carries, and that of the free path needn't be the product of the other two. These medians follow whichever modes still carry the heat, so more scattering can raise them.", "Branches are counted from the lowest at each wavevector.", "The phonons' mesh has 1,521 wavevectors, and a listed mode's share of the heat is that of all its equivalent wavevectors together. The modes nearest Γ also stand for the longer waves that the mesh misses, so their shares, and those of the lowest frequencies, depend on the mesh.", "Tunnelling between branches is in the conductivity, and is left out of the shares of the heat and of the medians.", "An element's sites are numbered in the order in which the structure lists them.", "Wavevectors q are in the reciprocal axes of the conventional cell.", "The values leave out spin–orbit coupling.", "The remaining notes are on the crystal's structure and ground state.", "The gap in r²SCAN+rVV10 is typically 20 to 30% too narrow, by our tests.", "With spin–orbit coupling a gap in r²SCAN+rVV10 is usually too narrow, so it needn't be nearer the real one than the gap without."], "values": {"conductivity_W_per_m_K": 5.0, "conductivity_by_axis_W_per_m_K": {"a": 5.1, "b": 5.1, "c": 4.8}, "isotopically_pure_conductivity_W_per_m_K": 5.0, "conductivity_in_100_nm_grains_W_per_m_K": 3.3, "conductivity_by_axis_within_one_100_nm_grain_W_per_m_K": {"a": 3.5, "b": 3.5, "c": 2.8}, "frequency_below_which_heat_is_carried_in_100_nm_grains_cm-1": {"50%": 74, "90%": 131}, "percent_of_heat_by_the_lowest_three_branches_in_100_nm_grains": 44, "lattice_thermal_diffusivity_mm2_per_s": 3.7, "isochoric_heat_capacity_MJ_per_m3_K": 1.34, "heat_carriers": {"median_free_path_nm": 26, "median_speed_km_per_s": 2.2, "median_lifetime_ps": 12, "percent_of_heat_capacity_that_carries_half_the_heat": 2.2}, "frequency_below_which_heat_is_carried_cm-1": {"50%": 56, "90%": 120}, "percent_of_heat_by_frequency_cm-1": {"0 to 20": 9, "20 to 40": 29, "40 to 60": 15, "60 to 80": 16, "80 to 100": 12, "100 to 120": 10, "120 to 140": 5, "over 140": 5}, "percent_of_heat_by_branch": {"1": 21, "2": 18, "3": 20, "4": 7, "5": 7, "6": 5, "7 to 24": 22}, "modes_that_carry_the_most_heat": [{"branch": 3, "at": "q = (1/13, 0, 1/3)", "equivalent_wavevectors": 6, "frequency_cm-1": 32, "speed_km_per_s": 4.3, "lifetime_ps": 63, "percent_of_heat": 3.3}, {"branch": 3, "at": "q = (0, 0, 1/3)", "equivalent_wavevectors": 2, "frequency_cm-1": 12, "speed_km_per_s": 4.5, "lifetime_ps": 510, "percent_of_heat": 3.2}, {"branch": 1, "at": "q = (0, 1/13, 2/3)", "equivalent_wavevectors": 6, "frequency_cm-1": 20, "speed_km_per_s": 2.3, "lifetime_ps": 260, "percent_of_heat": 2.9}, {"branch": 2, "at": "q = (0, 1/13, 2/3)", "equivalent_wavevectors": 6, "frequency_cm-1": 21, "speed_km_per_s": 2.3, "lifetime_ps": 230, "percent_of_heat": 2.7}, {"branch": 2, "at": "q = (0, 1/13, 1/3)", "equivalent_wavevectors": 6, "frequency_cm-1": 19, "speed_km_per_s": 2.7, "lifetime_ps": 120, "percent_of_heat": 2.4}, {"branch": 1, "at": "q = (0, 1/13, 1/3)", "equivalent_wavevectors": 6, "frequency_cm-1": 18, "speed_km_per_s": 2.5, "lifetime_ps": 120, "percent_of_heat": 1.9}, {"branch": 3, "at": "q = (1/13, 0, 0)", "equivalent_wavevectors": 6, "frequency_cm-1": 32, "speed_km_per_s": 4.6, "lifetime_ps": 21, "percent_of_heat": 1.4}, {"branch": 1, "at": "q = (1/13, 1/13, 1/3)", "equivalent_wavevectors": 12, "frequency_cm-1": 29, "speed_km_per_s": 2.4, "lifetime_ps": 59, "percent_of_heat": 1.2}], "heat_capacity_weighted_anharmonic_linewidth_percent_of_frequency": 1.2, "cubic_forces_at_classical_thermal_displacements_percent_of_harmonic": 18, "four_phonon_percent_of_heat_carrying_phonons_scattering": 8, "tunnelling_percent_of_conductivity": 2}, "structure": {"cell": {"a": 4.357, "c": 42.986}, "sites": [["Sr", "6c", 0, 0, 0.127], ["Sr", "6c", 0, 0, 0.3812], ["Te", "3a", 0, 0, 0], ["S", "3b", 0, 0, 0.5], ["S", "6c", 0, 0, 0.2459]], "relaxed_in": "r²SCAN+rVV10", "starting_structure": "a calculated one from the Alexandria database"}, "ground_state": {"method": "r²SCAN+rVV10", "program": "dft", "energy_above_hull_meV_per_atom": 31, "magnetic_order": "none"}, "notes_on_the_results": {"notes": ["The conductivity would be 10% higher without four-phonon scattering, and 2% lower in the relaxation-time approximation.", "Our own correction for the longest sound waves, which phono3py's mesh samples poorly, gives 5% of the conductivity.", "The grains' walls are taken to scatter every phonon. The conductivity in grains includes 0.12 W/(m K) of tunnelling, which was calculated again with the walls' scattering added to the modes' widths. The values by axis within one grain include tunnelling.", "By the fitted force constants, the lowest optical mode at Γ is 64 cm⁻¹, moving the atoms mostly perpendicular to c, with 60% of its kinetic energy on Sr (45% on Sr1 and 14% on Sr2) and 31% on Te; and the lowest mode of the waves that double the cell, at q = (0, 0, 3/2), is 34 cm⁻¹, moving the atoms mostly perpendicular to c, with 51% of its kinetic energy on Sr (45% on Sr2) and 41% on Te. Under 40 cm⁻¹ the fit can be off by tens of cm⁻¹, and can hide a weak instability. A mode can be low because its atoms are heavy, so these shares needn't show which atom is held most loosely.", "A separate calculation of its harmonic spectrum, by frozen waves, found no imaginary mode at its own wavevectors."]}, "run_times": {"this_property": ["Drawing of randomly displaced supercells: 1 s on 4 vCPUs (AMD EPYC).", "r²SCAN+rVV10 single point, 112 runs: from 7 s (40 atoms, 4 k-points) to 24 s (40 atoms, 24 k-points) on 16 vCPUs (AMD EPYC), summing to 22 min.", "r²SCAN DFPT permittivity and Born charges with their ground state (8 atoms, 100 k-points, further k-points of its own for the field's response): 15 s on 16 vCPUs (AMD EPYC).", "phono3py and FourPhonon, phonon Boltzmann transport with three-phonon scattering and randomly sampled four-phonon processes, after a fit of force constants to given forces (8 atoms, 1,521 three-phonon q-points): 3.8 min on 16 vCPUs (AMD EPYC).", "Together these used 6.8 vCPU-hours."]}}